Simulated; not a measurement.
{"material": "amorphous SiO₂/largely crystalline HfO₂ with an oxide layer of 50% Pm and 50% Zr, at 3.6×10¹⁴ cations/cm²", "family": "thinner and thicker dipole layers between amorphous silica and largely crystalline hafnia", "design": {"dopant": "Pm", "codopant": "Zr", "share": 50, "cations": 4}, "added_cations_1e14_per_cm2": {"Pm": 1.81, "Zr": 1.81}, "method": "Learned potentials made this structure. NEP89 quenched the two films, and PET-MAD relaxed them, and then, with every mass set to 25 u, melted the middle of the stack at 5000 K, held it at 3200 K for 4.5 ps, cooled it to 1400 K in 9 ps and then to 100 K, and relaxed it. r²SCAN in our DFT code at 500 eV (PAW, Γ point, dipole correction) then relaxed it for up to 12 steps, towards 0.12 eV/Å. Atoms tagged 0 stayed where the potentials put them, and those tagged 2 moved as one body. The undoped stacks' and crystalline oxides' values were calculated beforehand in our DFT code, with the same PAW files. A threshold shift is the vacuum step of a blank, which is the same stack with a layer of HfO₂, less this stack's. The learned potential is poor for open 4f shells, so it melted La in place of Pm, and only the DFT relaxation tells the two apart. There Pm is trivalent, with its 4f electrons held in the core, so their levels are left out of the gap. The blank's layer has as many cations as this one. What HSE06 adds to the blank is taken from a blank with eight. No cell was tested for whether bonds still join the silica to the hafnia.", "check_against_measurements": "At this dose the method failed its check. With La, Al and Y, mean shifts from the blank were 0.165 V off, where predicting no shift gives 0.166, though the three came out in the measured order. From the stack with no layer, which wasn't the check's zero, they were 0.05 V off. The measured values were interpolated or scaled from other doses, and the other elements and quantities are unchecked at this one. No measured shift was compared for Pm. No measured shift was compared for Zr.", "limits": "There is no silicon channel, gate metal or fixed charge, and the layer was put at the interface by hand. The potentials have no explicit long-range electrostatics. PET-MAD's energies favour large dipoles more than r²SCAN's do, so it probably exaggerates differences between layers. The slab's free faces can set its gap. The melt's height is fixed by an assumed volume for each oxide, which the added thickness mostly repeats.", "note": "This is one small glass. Its step scatters from glass to glass by 0.6 to 1.2 V, depending on the layer, so only the mean of many is a prediction. A state's shares are as our DFT code divides it among the atoms, and another division would give other shares.", "caution": "Some of these results are doubtful; see the notes after them.", "zero_of_the_shifts": "The blank only adds HfO₂ to HfO₂, which should shift nothing, yet its vacuum step lies 0.21 ± 0.05 V from that of the stack with no layer, for an unknown cause. So the zero of these shifts is unsure by about that much, and those from the blank were mostly more negative than the measured ones.", "threshold_shift_of_all_cells_V": {"mean": -0.258, "standard_error": 0.069, "cells": 127, "mean_from_the_stack_with_no_layer": -0.045}, "r2SCAN": {"vacuum_step_hafnia_less_silica_eV": -1.386, "slab_gap_eV": 4.033, "highest_filled_state_shares": {"Si": 0.0, "O": 0.94, "Hf": 0.02, "Zr": 0.02, "Pm": 0.02}, "lowest_empty_state_shares": {"Si": 0.0, "O": 0.39, "Hf": 0.61, "Zr": 0.0, "Pm": 0.0}, "threshold_shift_V": -0.434, "largest_force_left_eV_per_angstrom": 0.113, "dopants": {"Pm": {"effective_coordination_number": 4.58, "oxygen_bond_angstrom": 2.329, "share_of_its_oxygens_on_Si": 0.1, "share_of_its_oxygens_on_Hf": 0.8}, "Zr": {"effective_coordination_number": 4.99, "oxygen_bond_angstrom": 2.066, "share_of_its_oxygens_on_Si": 0.27, "share_of_its_oxygens_on_Hf": 0.55}}, "Si_O_Si_bridges": 46, "oxygens_on_one_Si": 4, "O_O_bonds": 0}, "structure_from_the_learned_potentials": {"cell_angstrom": [10.5, 10.5, 28.0], "elements": "Si Si Si O O O O O Si O O O O O O O O O Si O Si O O O Si O O O O O Si O Si O O Si Si O Si Si Si O O O Si O O O Si O O Si O Si Si O O O O O O O O Si O O O Si Si O Si Si Hf O O Hf Hf O Hf O O O O O O Hf O Hf O Hf Hf O O Hf Hf O O O O Hf O O Hf O O O O Hf Hf Hf O Hf O O O O O Hf O O O O O Hf O Hf Hf O Hf O O O Hf O Hf O O O O O Hf O O O O Zr O O O O Pm Pm O O Zr", "tags": "10100011001001011011010010101011010110001111011001101101000110010101100012212221222112122222121212221112112111221111212111212122111122222121112111111111111", "positions_angstrom": [[4.414, 9.012, 11.003], [5.356, 6.507, 5.908], [5.549, 1.618, 9.219], [4.18, 5.397, 5.747], [1.628, 4.806, 5.675], [1.114, 8.47, 7.842], [4.578, 2.36, 10.272], [4.793, 3.868, 12.507], [8.049, 5.33, 6.12], [6.78, 2.412, 8.573], [7.92, 3.805, 16.872], [6.089, 2.103, 6.056], [2.906, 4.525, 7.971], [3.369, 4.754, 15.241], [0.042, 10.028, 6.043], [8.741, 2.847, 11.608], [4.661, 6.384, 12.752], [6.75, 5.894, 5.314], [2.934, 5.591, 9.205], [5.525, 9.506, 12.128], [1.043, 8.726, 6.25], [5.264, 8.173, 9.899], [2.514, 9.02, 5.69], [9.442, 9.755, 8.376], [0.524, 1.8, 9.534], [4.476, 9.098, 7.594], [3.125, 8.208, 11.529], [7.927, 3.803, 6.628], [3.72, 10.367, 10.42], [8.487, 1.21, 6.825], [9.513, 3.998, 10.72], [2.058, 1.768, 9.96], [0.017, 8.71, 9.0], [3.345, 1.638, 12.385], [3.513, 2.834, 6.034], [3.357, 1.4, 10.781], [9.286, 1.287, 11.957], [0.571, 7.324, 5.589], [4.574, 1.642, 6.407], [4.758, 7.742, 8.428], [4.668, 2.378, 13.063], [10.167, 0.954, 10.619], [6.29, 0.455, 10.085], [5.97, 1.496, 12.63], [0.358, 5.767, 6.028], [0.059, 3.32, 9.704], [0.852, 9.081, 10.354], [5.62, 6.753, 7.49], [9.351, 6.058, 8.554], [1.528, 5.733, 10.016], [8.768, 5.02, 9.695], [4.083, 9.208, 6.013], [4.066, 5.232, 10.322], [1.16, 5.715, 11.611], [9.804, 0.37, 7.247], [9.654, 7.403, 9.364], [4.896, 7.964, 5.289], [0.142, 5.61, 7.649], [4.504, 1.344, 8.012], [8.065, 0.194, 11.966], [2.414, 5.007, 12.335], [0.369, 1.413, 7.952], [4.37, 0.25, 5.589], [4.005, 5.163, 11.954], [9.456, 5.36, 5.293], [0.843, 7.187, 12.178], [3.315, 7.041, 8.594], [1.541, 8.604, 11.772], [6.493, 0.288, 11.692], [8.207, 6.273, 7.44], [3.06, 4.377, 6.348], [7.349, 2.369, 7.036], [4.848, 5.08, 18.593], [9.902, 5.233, 22.655], [6.405, 8.04, 22.71], [8.192, 10.324, 18.523], [1.155, 9.191, 22.279], [9.904, 10.483, 22.656], [8.152, 3.941, 22.284], [10.034, 3.355, 15.365], [1.154, 7.722, 20.889], [1.152, 5.197, 20.697], [2.902, 5.234, 22.651], [4.557, 2.26, 14.648], [8.102, 1.292, 17.095], [2.904, 1.358, 21.181], [0.34, 0.752, 16.748], [8.156, 9.19, 22.284], [6.4, 2.791, 22.711], [6.403, 1.354, 21.186], [1.153, 3.942, 22.279], [8.151, 2.47, 20.897], [4.506, 3.436, 17.403], [2.904, 6.608, 21.181], [8.187, 5.103, 18.535], [4.662, 10.447, 20.698], [3.249, 7.772, 15.156], [2.904, 8.044, 22.706], [4.659, 5.198, 20.699], [4.654, 3.941, 22.281], [2.899, 0.798, 18.979], [2.92, 5.999, 18.88], [1.022, 0.015, 18.532], [8.154, 7.72, 20.895], [8.19, 8.963, 16.976], [0.978, 6.312, 16.938], [8.153, 5.194, 20.701], [2.85, 7.356, 17.004], [10.032, 7.929, 17.205], [3.117, 3.002, 15.992], [4.656, 7.722, 20.893], [9.901, 1.355, 21.184], [4.806, 6.321, 17.017], [9.829, 3.889, 18.613], [9.903, 6.394, 19.036], [6.491, 3.884, 18.912], [8.153, 10.445, 20.701], [4.741, 10.41, 18.558], [6.403, 5.232, 22.658], [9.891, 1.22, 19.088], [9.889, 9.206, 18.786], [2.439, 0.871, 15.262], [1.152, 10.447, 20.697], [9.834, 2.498, 17.078], [9.907, 8.043, 22.707], [6.55, 7.783, 17.219], [4.657, 9.191, 22.282], [1.151, 2.47, 20.89], [1.014, 5.037, 18.504], [1.476, 9.64, 12.985], [6.399, 1.217, 19.077], [8.314, 6.456, 16.933], [6.405, 6.605, 21.185], [4.654, 2.472, 20.892], [9.903, 6.606, 21.183], [6.404, 10.481, 22.66], [2.905, 10.484, 22.65], [4.236, 8.875, 17.404], [2.902, 2.794, 22.705], [5.159, 0.868, 16.842], [6.426, 2.448, 17.442], [1.582, 8.738, 17.739], [9.904, 2.793, 22.708], [6.432, 9.192, 18.723], [5.938, 7.998, 15.326], [0.679, 0.016, 14.666], [0.023, 8.796, 15.473], [10.282, 4.88, 11.866], [6.492, 5.091, 14.767], [10.033, 1.116, 13.363], [8.637, 5.011, 14.919], [4.343, 9.925, 15.039], [6.462, 6.421, 18.976], [1.591, 3.412, 17.384], [4.874, 6.187, 14.745]]}, "structure_after_r2SCAN": {"cell_angstrom": [10.5, 10.5, 28.0], "elements": "Si Si Si O O O O O Si O O O O O O O O O Si O Si O O O Si O O O O O Si O Si O O Si Si O Si Si Si O O O Si O O O Si O O Si O Si Si O O O O O O O O Si O O O Si Si O Si Si Hf O O Hf Hf O Hf O O O O O O Hf O Hf O Hf Hf O O Hf Hf O O O O Hf O O Hf O O O O Hf Hf Hf O Hf O O O O O Hf O O O O O Hf O Hf Hf O Hf O O O Hf O Hf O O O O O Hf O O O O Zr O O O O Pm Pm O O Zr", "tags": "10100011001001011011010010101011010110001111011001101101000110010101100012212221222112122222121212221112112111221111212111212122111122222121112111111111111", "positions_angstrom": [[4.433, 9.015, 10.993], [5.356, 6.507, 5.908], [5.556, 1.61, 9.212], [4.18, 5.397, 5.747], [1.628, 4.806, 5.675], [1.114, 8.47, 7.842], [4.598, 2.364, 10.257], [4.936, 3.947, 12.366], [8.049, 5.33, 6.12], [6.78, 2.412, 8.573], [8.031, 4.105, 16.601], [6.089, 2.103, 6.056], [2.906, 4.525, 7.971], [3.484, 5.059, 15.081], [0.042, 10.028, 6.043], [8.722, 2.875, 11.538], [4.747, 6.485, 12.544], [6.75, 5.894, 5.314], [2.928, 5.596, 9.184], [5.544, 9.512, 12.126], [1.043, 8.726, 6.25], [5.291, 8.194, 9.881], [2.514, 9.02, 5.69], [9.442, 9.755, 8.376], [0.534, 1.82, 9.52], [4.476, 9.098, 7.594], [3.133, 8.193, 11.447], [7.927, 3.803, 6.628], [3.74, 10.392, 10.459], [8.487, 1.21, 6.825], [9.54, 4.025, 10.712], [2.066, 1.775, 9.957], [0.017, 8.71, 9.0], [3.37, 1.761, 12.371], [3.513, 2.834, 6.034], [3.365, 1.428, 10.781], [9.287, 1.337, 11.903], [0.571, 7.324, 5.589], [4.574, 1.642, 6.407], [4.758, 7.742, 8.428], [4.733, 2.492, 12.972], [10.141, 0.968, 10.564], [6.31, 0.454, 10.081], [5.977, 1.492, 12.623], [0.358, 5.767, 6.028], [0.093, 3.348, 9.701], [0.846, 9.089, 10.335], [5.62, 6.753, 7.49], [9.351, 6.058, 8.554], [1.535, 5.759, 10.012], [8.775, 5.032, 9.7], [4.083, 9.208, 6.013], [4.093, 5.211, 10.238], [1.21, 5.736, 11.612], [9.804, 0.37, 7.247], [9.652, 7.404, 9.36], [4.896, 7.964, 5.289], [0.142, 5.61, 7.649], [4.504, 1.344, 8.012], [8.085, 0.222, 11.982], [2.496, 5.037, 12.296], [0.369, 1.413, 7.952], [4.37, 0.25, 5.589], [4.078, 5.211, 11.858], [9.456, 5.36, 5.293], [0.888, 7.211, 12.186], [3.315, 7.041, 8.594], [1.574, 8.626, 11.726], [6.516, 0.289, 11.684], [8.207, 6.273, 7.44], [3.06, 4.377, 6.348], [7.349, 2.369, 7.036], [4.954, 5.378, 18.337], [10.021, 5.56, 22.385], [6.524, 8.367, 22.44], [8.31, 10.64, 18.27], [1.275, 9.518, 22.009], [10.023, 10.81, 22.386], [8.272, 4.267, 22.014], [10.182, 3.712, 15.128], [1.273, 8.048, 20.619], [1.271, 5.524, 20.427], [3.022, 5.56, 22.38], [4.646, 2.509, 14.557], [8.206, 1.594, 16.834], [3.023, 1.684, 20.91], [0.422, 1.055, 16.487], [8.275, 9.517, 22.014], [6.52, 3.117, 22.441], [6.522, 1.681, 20.916], [1.272, 4.268, 22.008], [8.27, 2.796, 20.627], [4.582, 3.698, 17.211], [3.024, 6.934, 20.91], [8.287, 5.404, 18.272], [4.781, 10.773, 20.428], [3.367, 8.098, 14.91], [3.024, 8.37, 22.436], [4.778, 5.524, 20.429], [4.773, 4.268, 22.011], [3.02, 1.113, 18.705], [3.03, 6.307, 18.617], [1.142, 0.332, 18.261], [8.274, 8.047, 20.624], [8.306, 9.246, 16.771], [1.092, 6.601, 16.693], [8.272, 5.521, 20.43], [2.942, 7.653, 16.74], [10.131, 8.21, 17.013], [3.193, 3.314, 15.806], [4.775, 8.048, 20.622], [10.021, 1.682, 20.913], [4.916, 6.617, 16.77], [9.923, 4.213, 18.344], [10.007, 6.715, 18.773], [6.605, 4.199, 18.63], [8.272, 10.772, 20.431], [4.858, 10.709, 18.306], [6.522, 5.558, 22.388], [10.011, 1.545, 18.816], [10.017, 9.534, 18.549], [2.588, 0.988, 15.122], [1.271, 10.773, 20.426], [9.928, 2.818, 16.81], [10.026, 8.369, 22.437], [6.637, 8.108, 16.994], [4.776, 9.518, 22.011], [1.271, 2.797, 20.619], [1.121, 5.343, 18.259], [1.551, 9.76, 12.836], [6.507, 1.542, 18.815], [8.435, 6.746, 16.66], [6.524, 6.931, 20.914], [4.773, 2.798, 20.621], [10.022, 6.933, 20.912], [6.523, 10.808, 22.389], [3.024, 10.81, 22.379], [4.361, 9.155, 17.17], [3.021, 3.12, 22.434], [5.346, 1.097, 16.589], [6.532, 2.743, 17.167], [1.698, 9.05, 17.475], [10.023, 3.119, 22.438], [6.545, 9.509, 18.491], [6.059, 8.312, 15.1], [0.82, 0.191, 14.508], [0.108, 8.996, 15.26], [10.328, 4.894, 11.861], [6.605, 5.414, 14.537], [10.093, 1.27, 13.278], [8.759, 5.349, 14.761], [4.485, 10.194, 14.905], [6.574, 6.734, 18.708], [1.678, 3.703, 17.182], [5.005, 6.494, 14.534]]}, "notes_on_the_results": {"known_limit": "Where our DFT code holds a lanthanide's 4f shell in the core, it uses pslibrary's PAW files with an added f projector. That projector was set by agreement with VASP, so a repeat in VASP isn't wholly independent. "}, "run_times": ["melt and quench of 2 cells with the learned potential PET-MAD, 64 runs (155 atoms): 2,363 to 4,359 s each on 4 vCPUs (AMD EPYC, Intel Xeon).", "r²SCAN relaxation in our DFT code, 127 runs (155 atoms): 109 to 729 s each on 16 vCPUs (AMD EPYC, Intel Xeon).", "HSE06 single point in our DFT code, 4 runs (155 atoms): 402 to 594 s each on 16 vCPUs (AMD EPYC)."]}